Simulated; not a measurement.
{"property": "capture of carriers at a defect's level", "host": "monoclinic HfO₂", "formula": "HfO2", "space_group": "P2_1/c", "defect": "La on a site of Hf next to an interstitial H", "symbol": "La_Hf–H_i", "level": "(+2/+1)", "series": ["Capture at the levels of La_Hf–H_i in monoclinic HfO₂", "Capture at the (+2/+1) level of La_Hf in monoclinic HfO₂, alone and with a neighbouring defect", "Capture at the (+2/+1) level of H_i in monoclinic HfO₂, alone and with a neighbouring defect"], "method": "Every value is calculated by DFT, and not measured, in our plane-wave PAW DFT code. Each is under its method's name: the screened hybrid HSE06; DD-r²SCAN, which is r²SCAN with a share of 1/ε∞ = 0.22 of unscreened exact exchange; the middle-range hybrid HISS; or plain r²SCAN, whose gap is too narrow. The cell has 144 sites, on r²SCAN's lattice, with one mean-value k-point and smooth cutoffs centred on 510 eV (HSE06 and HISS) and 540 eV (DD-r²SCAN and r²SCAN). Each charge's start came from a search of many sites, shapes and spins in r²SCAN and HSE06, on an earlier build. HSE06 relaxed those starts. To find two states that a downhill path joins, one charge's structure is then given the other charge and relaxed. Each method relaxed both states at those spins, and followed each along the line through the minima, with closed shells kept unpolarised. Lower electronic states were searched for at both minima's structures, and not at the other points. The points take a looser SCF tolerance than the default, which moved a test's energy by under 0.2 meV. Where the carrier leaves its orbital on the defect, the difference of the two curves is extended as a straight line. Levels have Kumagai and Oba's correction (Phys. Rev. B 89, 195205), and count from that method's own band edges. The ions beyond the cell are added, as a second vibration that a point charge displaces, to the relaxation energies, Huang–Rhys factors, light, barriers and cross-sections. Cross-sections follow Alkauskas, Yan and Van de Walle (Phys. Rev. B 90, 075202), on each method's anharmonic curves. All take HSE06's electron–phonon coupling with the bands within 26 meV of the edge, uncorrected for the cell's charge, and a point charge's Sommerfeld factor at HSE06's harmonic mean mass. That analysis is by our own code. There is no spin–orbit coupling, dispersion term, vibrational entropy or narrowing of the gap by vibrations.", "lab_check": {"result": "This kind missed most of the marks that were set before it was compared with measurements. Only its levels passed. The figures are HSE06's, mostly for Si, Ge and GaN, and no gate oxide or silicon nitride was checked.", "levels": "Passed in HSE06 and DD-r²SCAN, and missed in the other two. 55 of 57 were found, and missed by 0.13 eV on average (10% of the gap), and by up to 0.67. DD-r²SCAN's missed by 0.13, HISS's by 0.18 and r²SCAN's by 0.28. Differences within a host missed by 0.14 eV, which is 90% of their mean size, though those over 0.2 eV had the right sign in 93% of pairs. The only three in oxides (Ga₂O₃ and ZnO) were all about 0.4 eV too shallow (34 to 71% of their depth). HSE06's gaps of GaN and AlN are 8% too narrow, and the other hybrids' 5 to 16% too wide. Oxides' gaps may be further off.", "relaxation_energies": "Missed. 20 were too large by 0.17 eV on average (53% of the measured mean), as an offset and not a factor, and the other hybrids' were larger still. In GaN about 0.07 eV of that comes from how the measured ones are defined. Changes within a host were good to 28%, and those over 0.1 eV had the right sign in 96% of pairs. Ten phonon energies were 37% too low, largely as they leave out the ions beyond the cell.", "light": "Missed. All 16 energies were too low, by 0.45 eV on average (17%; DD-r²SCAN's missed by 12% and HISS's by 11%) and by up to 1.3 in ZnO, though changes over 0.2 eV within a host all had the right sign. Ten widths in GaN were within 11% on average, but their order was unreliable.", "cross_sections": "Missed badly. 30 of 44 got a value. The 16 that release under three times their relaxation energy were off by a median factor of 10, and by up to 10⁵. The other 14 were off by a median factor of about 6,000, and by up to 10¹⁰ or more, nearly all too low, as were all 7 at attractive centres.", "barriers": "Missed. The cross-sections' own had a value for only 11, which missed by 0.02 eV on average, or as much as their size. Of the 16 classical barriers on the curves, 8 were under 0.1 eV, and the rest were 0.12 to 2.3 eV. So a high barrier or a small cross-section here doesn't show that the real capture is slow."}, "known_error": "A random sample, of 69 levels of 25 defects, was repeated in HSE06 in a cell about twice as large, at one k-point. In gaps over 2 eV the levels moved by 0.3% of the gap on average, the relaxation energies by 1.5% of their mean and the barriers by 5% of theirs. In narrower gaps those were 1.3%, 7% and 27%, the last mostly in a few cases. Cross-sections typically moved under twofold, but at worst by over 10⁵ (in Ge). By the later, fuller set of those repeats, about one in nine distances between the minima, and one in seven Huang–Rhys factors, moved by 10% or more. Searching 26 crossings in all coordinates changed their barriers by about 20% of their mean, and lowered 5 by over 0.1 eV. In a small cell, VASP's HSE06 repeated 172 sums of the two relaxation energies to 0.3% of their mean in the wider gaps, and to 0.5% in the narrower. In one more it ended in another electronic state, and was 55% higher. A barrier that rests on an extended curve is rough. Searching 61 defects again, with three times the random moves, found a lower state at 7 of their 183 stable charges (4%).", "definitions": "Q is the mass-weighted distance along the straight line from the higher charge's minimum (x = 0) to the lower's (x = 1). A charge's relaxation energy is its energy at the other's structure above its own minimum. Its phonon energy is from the cell's curvature along Q about that minimum, and its Huang–Rhys factor counts the phonons in its relaxation. A barrier on the curves is the least classical energy at which the two states meet, with the carrier at its band's edge. Tunnelling or a crossing off the line can make a real activation energy far lower, and a repulsive centre's field adds to it. Marcus's is (released − λ)²/4λ, for the mean relaxation energy λ, where the two are within twofold. A capture is inverted if it releases more than the final charge's relaxation energy. Light's energies are vertical ones, between the level and that band's edge. They're given where they lie in the gap and both charges keep the carrier on the defect, and don't show that it glows. A width is at half height, for a Gaussian. It takes one vibration along the line for all those in the cell, and so is narrower than they would give wherever soft and stiff ones both take part. A cross-section is for direct capture by many phonons alone, into one final structure, and is the coefficient over √(3kT/m), with the density-of-states mass. It leaves out capture through excited or hydrogen-like states, other vibrations, Auger capture and light, so a real one can be far larger. The carrier is taken to be in its band, though many oxides trap holes by themselves. A host's atom between the sites, with an empty site beside it, has sometimes just swung aside by about 1 Å, with its bonds whole. A small v is a vacancy.", "notes_with_values_in_HSE06_unless_they_name_another_method": ["In this host HSE06 traps a hole with no defect, about 0.11 eV from its band's edge. So a defect binds one only by as much as its level is deeper than that.", "Some of these results are doubtful; see the notes after them."], "band_gap_eV": {"HSE06": 5.72, "DD-r²SCAN": 6.58, "HISS": 6.58, "r²SCAN": 4.59}, "level_above_valence_band_eV": {"HSE06": 0.27, "DD-r²SCAN": 0.76, "HISS": 0.79}, "distance_between_the_minima_u½Å": {"HSE06": 3.33, "DD-r²SCAN": 3.51, "HISS": 3.65}, "longest_move_of_an_atom_Å": {"HSE06": 0.15, "DD-r²SCAN": 0.16, "HISS": 0.16}, "part_of_each_relaxation_energy_from_ions_beyond_the_cell_eV": 0.28, "states": [{"charge": 2, "net_spin_μB": 2, "structure_in_HSE06": "One La lies on a 7-fold site of Hf, with 7 O at 2.33 to 2.44 Å and 1 H at 2.85 Å. One H lies between the sites, with 1 O at 0.97 Å. Those two atoms are 2.85 Å apart.", "relaxation_is_a_rough_one_from_an_extended_curve_in": "HSE06, DD-r²SCAN and HISS", "relaxation_energy_eV": {"HSE06": 1.05, "DD-r²SCAN": 1.13, "HISS": 1.35}, "phonon_energy_meV": {"HSE06": 25, "DD-r²SCAN": 26, "HISS": 26}, "Huang_Rhys_factor": {"HSE06": 34.0, "DD-r²SCAN": 36.0, "HISS": 44.0}}, {"charge": 1, "net_spin_μB": 1, "structure_in_HSE06": "One La lies on a 7-fold site of Hf, with 7 O at 2.28 to 2.45 Å and 1 H at 2.85 Å. One H lies between the sites, with 1 O at 0.97 Å. Those two atoms are 2.85 Å apart.", "relaxation_energy_eV": {"HSE06": 1.28, "DD-r²SCAN": 1.39, "HISS": 1.48}, "phonon_energy_meV": {"HSE06": 28, "DD-r²SCAN": 28, "HISS": 28}, "Huang_Rhys_factor": {"HSE06": 39.0, "DD-r²SCAN": 42.0, "HISS": 46.0}}], "electron_capture": {"reaction": "La_Hf–H_i(+2) + e⁻ → La_Hf–H_i(+1)", "centre": "attractive", "energy_released_eV": {"HSE06": 5.45, "DD-r²SCAN": 5.82, "HISS": 5.79}, "barrier_rests_on_an_extended_curve_in": "HSE06, DD-r²SCAN and HISS", "barrier_on_the_curves_eV": {"HSE06": "over 2.5", "DD-r²SCAN": "over 2.5", "HISS": "over 2.5"}, "Marcus's_barrier_eV": {"HSE06": "over 2.5", "DD-r²SCAN": "over 2.5", "HISS": "over 2.5"}, "emitted_light_eV": {"HSE06": 4.17, "DD-r²SCAN": 4.43, "HISS": 4.31}, "its_width_at_0_K_eV": {"HSE06": 0.54, "DD-r²SCAN": 0.55, "HISS": 0.55}, "doubts_on_the_cross_section": "In HSE06 the capture releases over three times its relaxation energy, where one vibration gives far too little, and other routes usually take over. An attractive centre often captures much faster through its hydrogen-like states.", "direct_multiphonon_cross_section_at_300_K_cm²": {"HSE06": "under 1e-24", "DD-r²SCAN": "under 1e-24", "HISS": "under 1e-24"}, "in_HSE06": {"coupling_eV_per_u½Å": 0.015, "coupling_taken_at": "La_Hf–H_i(+2)", "Sommerfeld_factor_at_300_K": 21.0}}, "hole_capture": {"reaction": "La_Hf–H_i(+1) + h⁺ → La_Hf–H_i(+2)", "centre": "repulsive", "energy_released_eV": {"HSE06": 0.27, "DD-r²SCAN": 0.76, "HISS": 0.79}, "barrier_rests_on_an_extended_curve_in": "HSE06, DD-r²SCAN and HISS", "barrier_on_the_curves_eV": {"DD-r²SCAN": 0.04, "HISS": 0.07}, "Marcus's_barrier_eV": {"HSE06": 0.17, "DD-r²SCAN": 0.05, "HISS": 0.07}, "absorbed_light_that_frees_the_carrier_eV": {"HSE06": 1.55, "DD-r²SCAN": 2.15, "HISS": 2.27}, "direct_multiphonon_cross_section_at_300_K_cm²": {"HSE06": 4.7e-19, "DD-r²SCAN": 6.6e-17, "HISS": 2.1e-17}, "its_range_among_the_hybrids_in_decades": 2.1, "in_HSE06": {"coupling_eV_per_u½Å": 0.062, "coupling_taken_at": "La_Hf–H_i(+2)", "Sommerfeld_factor_at_300_K": 0.0014, "coefficient_at_300_K_cm³_per_s": 3.1e-12, "cross_section_cm²": {"150 K": 3e-21, "450 K": 4.8e-18}, "its_activation_energy_near_300_K_eV": 0.17}}, "agreement_between_methods": {"the_level_lies": {"in the gap's lower half": "HSE06, DD-r²SCAN and HISS"}, "the_lower_barrier_on_the_curves_is": {"the hole's": "HSE06, DD-r²SCAN and HISS"}, "the_electron's_capture_is": {"inverted": "HSE06, DD-r²SCAN and HISS"}, "the_hole's_capture_is": {"not inverted": "HSE06, DD-r²SCAN and HISS"}, "range_of_λ_among_the_hybrids_as_percent_of_its_mean": 19}, "atoms_in_HSE06": {"orbital_that_takes_the_carrier": "By Löwdin's projections at x = 0.5 and one k-point, which can make like atoms differ, it has 57% on O13 (mostly p), 6% on O12 (mostly p) and 6% on O5 (mostly p), and 13% on the half of the atoms that is furthest from the defect.", "bonds_and_near_distances_that_change_most_Å_from_+2_to_+1": ["Hf4–O14 2.153 → 2.294", "Hf4–O13 2.201 → 2.063", "Hf3–O13 2.299 → 2.162", "Hf5–O13 2.132 → 2.015", "Hf5–O15 2.152 → 2.233", "Hf5–O17 2.087 → 2.167"], "columns": "atom | place at x = 0, in Å from the defect's middle | move to x = 1, in Å | moments at x = 0 and 1, in μB | Bader charges likewise", "nearest_atoms": ["La1 | -0.34 -1.38 0.02 | 0.00 0.03 0.02 | 0.04 0.04 | 2.22 2.21", "H1 | 0.34 1.38 -0.02 | 0.00 0.02 -0.02 | 0.00 0.00 | 0.61 0.61", "O1 | 0.72 0.65 -0.52 | -0.01 0.01 -0.01 | 0.00 0.00 | -1.33 -1.34", "O2 | 1.30 2.93 0.37 | 0.01 0.00 -0.02 | 0.00 0.00 | -1.37 -1.37", "O3 | -1.05 2.56 -1.34 | -0.01 -0.01 0.00 | 0.00 0.00 | -1.41 -1.41", "O4 | 1.80 -2.22 0.44 | 0.00 -0.01 0.00 | 0.45 0.46 | -1.07 -1.07", "O5 | -1.35 -2.81 -1.53 | 0.12 0.01 0.05 | 0.06 0.00 | -1.36 -1.39", "Hf1 | 2.65 1.50 -0.35 | 0.00 0.00 -0.01 | 0.00 0.00 | 2.76 2.76", "O6 | -1.63 -2.87 1.32 | 0.00 0.01 0.01 | 0.00 0.00 | -1.39 -1.39", "O7 | 0.38 -0.51 2.10 | 0.00 0.00 0.03 | 0.01 0.01 | -1.34 -1.34", "O8 | -2.04 -0.03 1.11 | -0.01 0.01 0.02 | 0.01 0.01 | -1.39 -1.40", "O9 | -1.53 -0.06 -1.65 | -0.03 -0.02 0.01 | 0.01 0.01 | -1.39 -1.40", "O10 | -1.47 2.46 1.27 | 0.00 0.00 0.00 | 0.00 0.00 | -1.41 -1.42", "Hf2 | 0.03 1.08 -2.60 | -0.03 -0.03 -0.01 | 0.00 0.00 | 2.77 2.77", "Hf3 | -2.73 -3.86 -0.29 | 0.00 0.05 -0.07 | 0.00 0.00 | 2.77 2.77", "Hf4 | -2.16 -1.51 -3.04 | -0.08 -0.11 0.06 | 0.00 0.00 | 2.77 2.77", "O11 | -3.83 -2.28 0.33 | 0.00 0.02 0.03 | 0.03 0.00 | -1.34 -1.36", "O12 | -3.92 -5.61 -3.26 | -0.02 -0.08 0.01 | 0.04 0.00 | -1.34 -1.36", "O13 | -3.58 -2.99 -2.25 | 0.08 -0.08 0.00 | 0.75 0.00 | -0.85 -1.35", "O14 | -1.11 -0.04 -4.21 | 0.00 0.00 0.01 | 0.00 0.00 | -1.40 -1.40", "O15 | -6.28 -5.26 -4.17 | 0.02 0.02 0.00 | 0.00 0.00 | -1.40 -1.41", "O16 | -3.94 -0.54 -3.22 | 0.00 0.04 -0.03 | 0.04 0.00 | -1.34 -1.36", "Hf5 | -5.27 -4.26 -2.55 | 0.12 0.07 0.02 | 0.01 0.00 | 2.76 2.77", "O17 | -6.74 -5.35 -1.55 | 0.03 0.02 0.00 | 0.00 0.00 | -1.40 -1.41"]}, "curves_in_HSE06": {"columns": "x | Q in u½Å | the cell's energy in eV above its own minimum, of La_Hf–H_i(+2) | of La_Hf–H_i(+1). Brackets mark a point that the curve leaves out, as one charge's electrons are changing their state there or before it, and a dash one that wasn't obtained.", "points": ["-1.71 | -5.67 | 2.603 | –", "-1.26 | -4.19 | 1.404 | –", "-0.83 | -2.78 | 0.607 | –", "-0.43 | -1.42 | 0.155 | (1.569)", "0.00 | 0.00 | 0.000 | 0.998", "0.25 | 0.83 | 0.049 | 0.570", "0.50 | 1.66 | 0.185 | 0.257", "0.75 | 2.50 | (0.358) | 0.065", "1.00 | 3.33 | (0.452) | 0.000", "1.37 | 4.55 | (0.603) | 0.147", "1.74 | 5.78 | (1.042) | 0.611", "2.11 | 7.01 | (1.815) | 1.412", "2.48 | 8.26 | – | 2.614"]}, "host_crystal": {"primitive_cell_Å": ["5.1136 0.0000 -0.0068", "0.0000 5.1816 0.0000", "-0.8647 0.0000 5.2237"], "supercell_matrix": [[-1, 2, -1], [1, 2, 1], [2, -1, -1]], "nearest_image_Å": 12.4, "means_over_directions_in_r²SCAN": {"optical_permittivity": 4.55, "static_permittivity": 17.6, "mean_longitudinal_optical_phonon_meV": 83}, "masses_of_one_band_and_valley_in_HSE06": {"electron": {"density_of_states": 1.6, "harmonic_mean": 1.3}, "hole": {"density_of_states": 3.1, "harmonic_mean": 2.7}}}, "notes_on_the_results": {"notes_with_values_in_HSE06_unless_they_name_another_method": ["The search for starts, in HSE06 or r²SCAN, met a state well under its own lowest La_Hf–H_i(+2), at this charge or another, in which the host had rearranged further or another defect had formed. That state wasn't taken as a start.", "In r²SCAN a carrier spread over the cell on relaxing, so there are no values.", "With no defect, this host traps two holes in HSE06 as an O–O bond, and this level is little deeper than that, if at all. "]}, "run_times": ["HSE06 relaxation and search for lower electronic states in our DFT code, 3 runs (145 atoms): 32 to 51 s each on one H100.", "HSE06 in our DFT code: both charges' relaxations, the points of both curves, and the searches for lower electronic states (145 atoms): 305 s on one H100.", "HSE06 relaxation of the perfect supercell, and band edges in the primitive cell, in our DFT code (144 atoms): 19 s on one H200.", "HSE06 electron–phonon couplings with the band edges in our DFT code (145 atoms): 128 s on one H100.", "DD-r²SCAN in our DFT code: both charges' relaxations, the points of both curves, and the searches for lower electronic states (145 atoms): 378 s on one H100.", "DD-r²SCAN relaxation of the perfect supercell, and band edges in the primitive cell, in our DFT code (144 atoms): 17 s on one H200.", "HISS in our DFT code: both charges' relaxations, the points of both curves, and the searches for lower electronic states (145 atoms): 367 s on one H100.", "HISS relaxation of the perfect supercell, and band edges in the primitive cell, in our DFT code (144 atoms): 49 s on one H200.", "r²SCAN in our DFT code: both charges' relaxations, the points of both curves, and the searches for lower electronic states (145 atoms): 1,813 s on 32 vCPUs (Intel Xeon).", "r²SCAN relaxation of the perfect supercell, and band edges in the primitive cell, in our DFT code (144 atoms): 20 s on 32 vCPUs (AMD EPYC)."]}